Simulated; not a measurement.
{"formula": "FeNi2CuN", "space_group": "P4/mmm", "property": "altermagnetism and spin splitting", "method": {"name": "r²SCAN", "program": "dft", "known_error": "Its classing of a given order agreed with a second analysis for all 137 antiferromagnets in our tests, so it is as sure as the calculated order and structure."}, "notes": ["These values belong to the calculated collinear order, which may well not be the real one, and another order would have others.", "In the calculated order, spins are opposed in all of the Fe–Fe pairs at 3.73 Å and in none at 3.76 Å. The real crystal's pattern can be another.", "The remaining notes are on the crystal's structure and ground state.", "r²SCAN can give a metal moments that are too large, or that the real one lacks, and can choose the wrong order."], "caution": "The crystal's structure or ground state is in some doubt; see the notes after the results.", "structure": {"cell": {"a": 3.726, "c": 3.762}, "sites": [["Fe", "1a", 0, 0, 0], ["Ni", "2e", 0, 0.5, 0.5], ["Cu", "1c", 0.5, 0.5, 0], ["N", "1b", 0, 0, 0.5]], "relaxed_in": "r²SCAN", "starting_structure": "a calculated one from the Alexandria database"}, "values": {"is_altermagnet": false, "largest_spin_moment_within_a_sphere_μB": 2.5}, "ground_state": {"method": "r²SCAN", "program": "dft", "energy_above_hull_meV_per_atom": 55, "magnetic_order": "antiferromagnetic", "kind_of_order_is_decided_in_this_method": false}, "notes_on_the_results": {"notes": ["It isn't an altermagnet, since a translation takes one spin's atoms to the other's, which makes the two spins' bands the same at every k-point. None of the orders that were searched is one.", "The remaining notes are on the crystal's structure and ground state.", "The magnetic order is undecided, since the lowest states are too close to rank with confidence."]}}